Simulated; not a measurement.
{"formula": "K2ZnF4", "space_group": "I4/mmm", "property": "lattice thermal conductivity", "of": {"temperature_K": 600}, "method": {"name": "the phonons' Boltzmann equation with three-phonon, four-phonon and isotope scattering, and wave-like tunnelling between branches, on forces from r²SCAN", "program": "The DFT code, phono3py 4.13 and FourPhonon 1.3, with our own scripts for the force constants", "known_error": "In our tests near 300 K, some in PBEsol, crystals that were too anharmonic for this method or had imaginary modes came out at 0.3 to 4 times the measured value."}, "notes": ["An element's sites are numbered in the order in which the structure lists them.", "Wavevectors q are in the reciprocal axes of the conventional cell.", "The remaining notes are on the crystal's structure and ground state.", "The gap of a halide in r²SCAN is typically 25 to 35% too narrow, by our tests."], "caution": "Some of these results are doubtful; see the notes after them.", "values": {"conductivity_W_per_m_K": null}, "structure": {"cell": {"a": 4.047, "c": 13.049}, "sites": [["K", "4e", 0, 0, 0.3549], ["Zn", "2a", 0, 0, 0], ["F", "4c", 0, 0.5, 0], ["F", "4e", 0, 0, 0.1548]], "relaxed_in": "r²SCAN", "starting_structure": "a measured one from the Crystallography Open Database"}, "ground_state": {"method": "r²SCAN", "program": "dft", "energy_above_hull_meV_per_atom": 0, "magnetic_order": "none"}, "notes_on_the_results": {"notes": ["The conductivity isn't settled, since in displacements as large as thermal motion's at 600 K the cubic forces are 38.1% of the harmonic ones, and we trust force constants of the lattice at rest only up to 30%. The fitted force constants give no imaginary phonon.", "Its phonons' widths are on average 20.1% of their frequencies, counting none as over 100%, where we trust this perturbation theory only up to 8%. Without four-phonon scattering, whose calculated rates are unsure once they are so high, the mean width would be 9.1%. The solution itself came to 1.17 W/(m K), as a mean over directions. That and the figures below may be far off, and count as no values. In our tests, crystals that were too anharmonic mostly came out at 0.4 to 0.9 times their measured conductivities, but CuI at 4 times. The force constants were fitted to the forces in 98 randomly displaced supercells, with Born charges found by perturbation theory with r²SCAN.", "By direction, the solution came to 1.23 W/(m K) in the plane of a and b, and 1.04 along c.", "The heat capacity is 2.65 MJ/(m³ K). In displacements as large as classical thermal motion's, the cubic forces are 38% of the harmonic ones. The strongest bonds set that figure, which says little of a loosely held atom. Over all the modes, most of which carry little heat, the phonons' widths are on average 20.1% of their frequencies, and would be 9.1% without four-phonon scattering. Four-phonon collisions make 28% of the scattering of those that carry the heat.", "Half of the heat is carried by phonons below 58 cm⁻¹, and nine tenths below 261, in a spectrum that reaches 513. Half is carried by free paths of over 3.7 nm, in modes that hold 1.1% of the heat capacity. Half is carried by phonons that are faster than 2.5 km/s, and half by those that live longer than 1.3 ps. These medians follow whichever modes still carry the heat, so more scattering can raise them.", "By frequency, in steps of 50 cm⁻¹ from zero, the shares of the heat are 43, 28, 6, 5, 7, 2, 3 and 4%, with 3% above 400. By branch, counted from the lowest at each wavevector, the first 6 carry 24, 24, 23, 1, 1 and 1%, and the other 15 together 25%.", "These are the 8 modes with the largest shares of the heat on this mesh of 1,690 wavevectors, each with its number of equivalent wavevectors, its frequency, speed and lifetime, and their joint share: branch 3 at q = (1/13, 0, 1/5), ×8, 40 cm⁻¹, 4.8 km/s, 4.8 ps, 4.3%; branch 3 at q = (1/13, 0, 0), ×4, 33 cm⁻¹, 5.1 km/s, 5.5 ps, 3.5%; branch 1 at q = (1/13, 0, 0), ×4, 14 cm⁻¹, 2.3 km/s, 25 ps, 3.4%; branch 2 at q = (0, 0, 1/5), ×2, 12 cm⁻¹, 2.2 km/s, 61 ps, 2.7%; branch 1 at q = (0, 0, 1/5), ×2, 12 cm⁻¹, 2.2 km/s, 61 ps, 2.7%; branch 3 at q = (0, 0, 1/5), ×2, 27 cm⁻¹, 5.2 km/s, 6.5 ps, 1.6%; branch 2 at q = (1/13, 0, 1/5), ×8, 24 cm⁻¹, 3.0 km/s, 4.3 ps, 1.5%; branch 2 at q = (1/13, 1/13, 1/5), ×8, 31 cm⁻¹, 3.0 km/s, 4.7 ps, 1.5%. The modes nearest Γ also stand for the longer waves that the mesh misses, so their shares, and those of the lowest frequencies, depend on the mesh. The four-phonon rates are sampled at random, so the lifetime and share of a mode that is scattered mostly that way can be far off.", "It would be 36% higher without four-phonon scattering, the same with one isotope of each element, and the same by relaxation times, which treat every collision as resisting the flow. Tunnelling between modes gives 36% of it, or 0.42 W/(m K), which is left out of the shares of the heat above. Our own correction for the longest sound waves, which phono3py's mesh samples poorly, gives 7% of the conductivity. In grains of 100 nm, whose walls scatter every phonon, it is 1.08 W/(m K), or 92% as much. That includes 0.42 W/(m K) of tunnelling, which was calculated again with the walls' scattering added to the modes' widths. Of the heat in those grains, tunnelling aside, half is carried below 67 cm⁻¹ and nine tenths below 296, and the lowest three branches carry 68%. With tunnelling, the conductivity within such a grain is 1.16 W/(m K) along a, 1.16 along b and 0.91 along c. Tunnelling isn't calculated again for the mean values without four-phonon scattering and with one isotope of each element, but is held at 0.42 W/(m K).", "By the fitted force constants, the lowest optical mode at Γ is 108 cm⁻¹, moving the atoms mostly perpendicular to c, with 99% of its kinetic energy on K; and the lowest mode of the waves that double the cell, at the zone-boundary point q = (0, 0, 1), is 41 cm⁻¹, moving the atoms mostly perpendicular to c, with 35% of its kinetic energy on F (20% on F1 and 15% on F2), 34% on Zn and 30% on K. A mode can be low because its atoms are heavy, so these shares needn't show which atom is held most loosely.", "At 600 K its phonons are strongly damped. Heat then also shifts their frequencies, which is left out, and can change the value by a third or more.", "A separate calculation of its harmonic spectrum, by frozen waves, found no imaginary mode at its own wavevectors."]}, "run_times": {"this_property": ["Drawing of randomly displaced supercells: 1 s on 4 vCPUs (AMD EPYC).", "r²SCAN single point, 102 runs: from 7 s (21 atoms, 12 k-points) to 21 s (35 atoms, 12 k-points) on 4 vCPUs (AMD EPYC), summing to 21 min.", "r²SCAN DFPT permittivity and Born charges with their ground state (7 atoms, 100 k-points, further k-points of its own for the field's response): 12 s on 4 vCPUs (AMD EPYC).", "phono3py and FourPhonon, phonon Boltzmann transport with three-phonon scattering and randomly sampled four-phonon processes, after a fit of force constants to given forces (7 atoms, 1,690 three-phonon q-points): 5.2 min on 16 vCPUs (AMD EPYC).", "Together these used 2.8 vCPU-hours."]}}